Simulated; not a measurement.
{"formula": "CrV2Te3Se", "space_group": "Cm", "property": "band gap", "method": {"name": "HSE06, without phonons or spin–orbit coupling", "program": "dft", "known_error": "In our tests on 44 magnetic insulators of 3d metals, HSE06 missed the measured gap, mostly an edge of absorption, by 0.7 eV on average, and was usually too wide."}, "notes": ["The least direct gap is taken within one spin.", "Spin–orbit coupling, which is left out, may narrow or close this gap.", "In our tests on 257 tellurides, it took 0.2 eV off the gap in the median, and up to 0.6.", "HSE06 can open a false gap in a magnetic chalcogenide, pnictide or intermetallic compound of V, Cr, Fe, Co or Ni that is really a metal, or make a real gap far too wide: in one of our tests three times the measured one.", "HSE06 with spin–orbit coupling isn't set up here for magnets.", "Coordinates of k are in the reciprocal axes of the conventional cell.", "The remaining notes are on the crystal's structure and ground state.", "Without a U, r²SCAN can turn an insulating sulfide or selenide with moments into a metal, as r²SCAN did GaV₄S₈ in our tests, though most such metals had no gap in HSE06 either.", "r²SCAN can give a metal moments that are too large, or that the real one lacks, and can choose the wrong order."], "structure": {"cell": {"a": 13.878, "b": 3.883, "c": 6.907, "beta": 117.93}, "sites": [["Cr", "2a", 0, 0, 0], ["V", "2a", 0.2766, 0, 0.2682], ["V", "2a", 0.5154, 0, 0.5316], ["Te", "2a", 0.1387, 0, 0.8185], ["Te", "2a", 0.3776, 0, 0.7229], ["Te", "2a", 0.6335, 0, 0.2969], ["Se", "2a", 0.8981, 0, 0.2459]], "relaxed_in": "r²SCAN", "starting_structure": "a calculated one, made by putting other elements into a structure from the Materials Project or the Crystallography Open Database and relaxing it with the learned potential PET-OMat"}, "values": {"band_gap_eV": 0.16, "gap_type": "indirect", "valence_top_at": "Γ", "conduction_bottom_at": "zone-boundary point k = (0.5, 0.5, −0.5)", "least_direct_gap_eV": 0.58, "least_direct_gap_at": "Γ", "band_gap_with_spin_orbit_eV": null}, "ground_state": {"method": "r²SCAN", "program": "dft", "energy_above_hull_meV_per_atom": 38, "band_gap_eV": 0.0, "band_gap_with_spin_orbit_eV": 0.0, "magnetic_order": "ferromagnetic"}, "notes_on_the_results": {"notes": ["Both edges belong to the majority spin."]}, "run_times": {"this_property": ["HSE06 single point with band energies, 3 runs (7 atoms, 108 k-points, spin-polarised): from 81 s (bands at 5 k-points) to 86 s (bands at 9 k-points) on 16 vCPUs (AMD EPYC), summing to 4.2 min.", "PBEsol+U single point, 6 runs (7 atoms, 16 k-points, spin-polarised): 9 to 13 s each on 4 vCPUs (AMD EPYC), summing to 63 s.", "PBEsol+U search for the lowest filling of the orbitals (7 atoms, 16 k-points, spin-polarised, light settings): 32 s on 4 vCPUs (AMD EPYC).", "Together these used 73 vCPU-minutes."]}}